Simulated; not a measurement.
{"formula": "ScSeAt", "space_group": "Pmmn", "property": "effective masses", "method": {"name": "r²SCAN+rVV10 without spin–orbit coupling or phonons, as the bare bands' conductivity masses, averaged over each edge's carriers at 300 K", "program": "The DFT code and BoltzTraP2 26.3.1", "known_error": "Without spin–orbit coupling, masses in compounds of Tl, Pb, Bi, Po or At can be far off, and in our tests on two lead chalcogenides were about four times the measured ones or more."}, "notes": ["The layers lie in the ab plane.", "A carrier's mass is the harmonic mean over directions.", "The distance to the next band is the least at one k-point, among the states within 0.1 eV of the edge.", "Spin–orbit coupling on its heavy atoms can change the masses markedly.", "Coordinates of k are in the reciprocal axes of the conventional cell.", "The remaining notes are on the crystal's structure and ground state.", "Nearly all the compounds of At from which the hull is built are copies of like elements' compounds, so a missing competing phase is likelier than usual.", "Spin–orbit coupling, left out unless a result names it, is strong in At. In our r²SCAN tests it raised four astatides' formation energies by 0.2 eV per At atom, lowered KAtF₄'s by as much, and narrowed the astatides' gaps by up to 0.9 eV.", "The gap in r²SCAN+rVV10 is typically 20 to 30% too narrow, by our tests.", "With spin–orbit coupling a gap in r²SCAN+rVV10 is usually too narrow, so it needn't be nearer the real one than the gap without."], "values": {"electron_mass_mₑ": 1.8, "electron_masses_by_direction_mₑ": {"along b": 1.3, "along a": 1.4, "along c": 5.4}, "electron_mass_within_layers_mₑ": 1.4, "electron_density_of_states_mass_mₑ": 3.6, "effective_density_of_conduction_states_at_300_K_per_cm3": 1.7e+20, "conduction_bottom_at": "zone-boundary point k = (0.5, 0, 0)", "distance_to_the_next_conduction_band_eV": 0.0, "hole_mass_mₑ": 0.37, "hole_masses_by_direction_mₑ": {"along a": 0.17, "along b": 0.75, "along c": 1.0}, "hole_mass_within_layers_mₑ": 0.28, "hole_density_of_states_mass_mₑ": 0.48, "effective_density_of_valence_states_at_300_K_per_cm3": 8.2e+18, "valence_top_at": "Γ", "distance_to_the_next_valence_band_eV": 0.25}, "structure": {"origin_choice": 2, "cell": {"a": 4.016, "b": 5.34, "c": 9.018}, "sites": [["Sc", "2a", 0.25, 0.25, 0.1123], ["Se", "2b", 0.25, 0.75, 0.0881], ["At", "2b", 0.25, 0.75, 0.6441]], "relaxed_in": "r²SCAN+rVV10", "starting_structure": "a guess, made by putting other elements into another crystal's structure, with its cell estimated from like compounds, by learned potentials and a fit to DFT's volumes"}, "ground_state": {"method": "r²SCAN+rVV10", "program": "dft", "energy_above_hull_meV_per_atom": 0, "magnetic_order": "none"}, "notes_on_the_results": {"notes": ["Two bands meet at the conduction bottom, to within 5 meV."]}, "run_times": {"this_property": ["r²SCAN+rVV10 single point with band energies, 2 runs (6 atoms, 48 k-points): 16 s (bands at 60 k-points) and 20 s (bands at 110 k-points) on 4 vCPUs (Intel Xeon).", "r²SCAN+rVV10 single point with band energies, 4 runs (6 atoms, 48 k-points): from 12 s to 50 s (both of those: bands at 320 k-points) on 16 vCPUs (Intel Xeon), summing to 99 s.", "BoltzTraP2, band interpolation and Boltzmann transport (6 atoms, 5 bands, 654 irreducible k-points): 32 s on 4 vCPUs (AMD EPYC).", "Together these used 31 vCPU-minutes."]}}